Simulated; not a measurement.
{"material": "amorphous As₃₀Ge₁₁Te₅₉", "nominal_atomic_percent": {"As": 30.0, "Ge": 11.0, "Te": 59.0}, "how_its_cells_were_made": "A learned potential (a NEP) cooled 6 melts of about 100 atoms (starting temperature 1200 K) at 0.7 K/ps, under 0.3 GPa, and another, PET-MAD, annealed them. VASP, in r²SCAN+rVV10 without spin, then relaxed each glass's atoms and volume at 0 K. The melts were cooled under a load, which was chosen to bring six trial glasses near their measured densities. So fast a quench leaves more disorder than a real glass has, and the composition may really crystallise or unmix.", "cell": "Number 1 of 6. One cell's values scatter about the glass's.", "atoms_in_the_cell": {"As": 30, "Ge": 11, "Te": 59}, "structure": {"method": "A learned potential's quench, last relaxed in r²SCAN+rVV10 by our DFT code.", "cubic_cell_side_angstrom": 14.938, "positions_angstrom": {"As": [[3.84, 4.93, 6.55], [1.07, 9.38, 1.3], [2.51, 8.06, 13.91], [0.95, 6.86, 10.74], [10.46, 9.43, 2.37], [6.09, 2.04, 7.39], [14.58, 4.76, 10.81], [9.87, 11.19, 0.68], [8.1, 9.35, 7.78], [11.15, 11.53, 8.49], [9.36, 1.08, 0.79], [6.98, 11.47, 8.35], [2.32, 11.48, 1.7], [0.98, 13.52, 3.8], [7.34, 8.75, 0.37], [9.52, 5.94, 0.86], [4.33, 6.7, 8.21], [7.8, 5.87, 13.98], [7.37, 11.15, 0.73], [0.49, 3.12, 1.57], [10.98, 9.03, 8.79], [7.15, 14.11, 3.13], [2.18, 11.16, 8.89], [5.08, 4.13, 10.06], [8.62, 7.83, 2.23], [7.34, 4.47, 5.1], [13.11, 6.07, 7.14], [3.46, 10.15, 3.48], [12.25, 2.29, 7.57], [3.91, 3.04, 8.17]], "Ge": [[2.04, 12.57, 6.88], [2.51, 11.98, 13.05], [10.64, 3.77, 12.21], [1.89, 0.72, 4.82], [1.9, 7.09, 8.48], [6.11, 5.3, 0.8], [12.8, 6.04, 9.6], [0.42, 5.63, 1.59], [12.3, 8.43, 1.11], [2.88, 3.58, 2.04], [13.02, 1.31, 3.89]], "Te": [[13.09, 8.55, 10.36], [7.39, 8.09, 10.05], [11.93, 3.1, 2.34], [13.92, 14.37, 2.36], [6.15, 11.8, 12.02], [1.04, 9.17, 3.95], [8.36, 14.36, 13.98], [2.82, 0.1, 7.22], [9.73, 14.13, 2.66], [4.23, 3.79, 14.74], [4.23, 8.72, 6.54], [6.93, 11.45, 3.27], [13.27, 6.73, 2.85], [11.41, 1.4, 11.37], [0.03, 2.53, 5.13], [7.7, 4.0, 2.48], [11.72, 11.51, 12.09], [11.55, 0.43, 5.91], [5.0, 1.82, 11.32], [2.59, 6.0, 3.04], [9.01, 11.95, 9.99], [10.17, 11.53, 6.0], [3.92, 13.21, 11.19], [7.26, 4.08, 8.57], [1.15, 5.4, 6.67], [1.14, 0.98, 10.9], [4.24, 11.3, 14.87], [7.95, 13.06, 6.48], [0.95, 3.18, 9.13], [6.86, 8.5, 5.62], [14.81, 11.94, 9.99], [4.0, 1.84, 3.69], [2.4, 0.57, 14.6], [8.26, 3.38, 13.25], [12.01, 13.33, 14.09], [11.97, 8.32, 6.45], [13.75, 10.51, 0.63], [14.09, 14.52, 9.53], [0.32, 6.58, 14.09], [11.18, 7.23, 13.87], [3.27, 6.42, 11.85], [11.28, 4.27, 5.91], [1.01, 9.29, 7.39], [14.59, 12.75, 5.89], [9.54, 9.98, 13.27], [12.31, 4.59, 14.07], [11.91, 1.26, 0.13], [5.2, 9.19, 11.26], [10.33, 5.42, 10.21], [0.74, 2.67, 13.9], [1.25, 9.81, 12.34], [9.1, 6.28, 5.78], [6.26, 0.04, 0.77], [0.6, 13.47, 14.0], [6.38, 0.37, 9.38], [5.16, 7.64, 1.52], [8.95, 2.35, 5.41], [10.14, 1.55, 8.94], [3.95, 12.17, 5.14]]}}, "density": {"method": "The volume that VASP's r²SCAN+rVV10 gave after the learned potential's quench.", "known_error": "It was about 4% under the measured density in 32 chalcogenide glasses and films.", "g_per_cm3": 5.27}, "thermal_conductivity": {"method": "Calculated by the harmonic theory of Allen and Feldman, in r²SCAN+rVV10 without spin, by our plane-wave PAW DFT code. That relaxed the cell's atoms again at its volume, to 0.003 eV/Å, and found its force constants by perturbation theory, at 300 eV and Γ. They were interpolated to 4×4×4 wavevectors, with the long-ranged forces of the Born charges. A mode's diffusivity sums its couplings to the others by the heat flux, and we gave that sum's delta function a Gaussian's standard deviation of 0.3 meV, which is four spacings of the lower half of the modes. The modes have Bose–Einstein statistics, and the structure is frozen at every temperature. Anharmonicity, the long free paths of sound waves, any electrons' heat and a film's interfaces are left out.", "known_error": "It usually reads low, and it failed its check on changes. For about 35 chalcogenide glasses and films at room temperature, it gave a median of about 0.75 of the measured value, and 0.6 to 1.15 for eight in ten. Most bulk selenides read about 0.7, as did Ge₂Sb₂Te₅, the best-measured film, while one laboratory's films and two Te-rich glasses mostly read high. It followed the changes among bulk Ge–Ga–Se glasses, but among like tellurides it did worse than assuming none. Other temperatures are unchecked, and many such glasses soften or crystallise below 600 K.", "at_300_k_w_per_m_k": 0.118, "along_x_y_and_z_at_300_k_w_per_m_k": [0.129, 0.114, 0.11], "by_temperature_w_per_m_k": {"100 K": 0.111, "150 K": 0.115, "200 K": 0.117, "250 K": 0.117, "300 K": 0.118, "400 K": 0.118, "500 K": 0.118, "600 K": 0.119}}, "dielectric_response": {"method": "Perturbation theory in r²SCAN+rVV10 by our DFT code, on one shifted k-point, with the ions' part from the harmonic modes at Γ. One soft mode can dominate that part in a cell.", "known_error": "These weren't checked against measurements, and defect levels in a quenched cell's gap can inflate them. In 99 chalcogenide cells the electronic constant was a median 6% above that of a method in VASP, and the static one 9%. In this cell, the program warned that the k-points may be too few for this response.", "electronic_dielectric_constant": 14.6, "static_dielectric_constant": 20.3, "mean_born_charges_e": {"As": 0.44, "Ge": 1.95, "Te": -0.59}}, "run_times": ["r²SCAN+rVV10 relaxation, perturbation theory with a field and Allen–Feldman sums in our DFT code (100 atoms): 2,682 s on 16 vCPUs (AMD EPYC)."]}